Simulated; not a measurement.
{"material": "amorphous SiO₂/largely crystalline HfO₂ with an oxide layer of 75% Sn and 25% Al", "family": "dipole layers between amorphous silica and largely crystalline hafnia", "design": {"dopant": "Sn", "codopant": "Al", "share": 25}, "added_cations_1e14_per_cm2": {"Al": 1.81, "Sn": 5.44}, "method": "Learned potentials made this structure. NEP89 quenched the two films, and PET-MAD relaxed them, and then, with every mass set to 25 u, melted the middle of the stack at 5000 K, held it at 3200 K for 4.5 ps, cooled it to 1400 K in 9 ps and then to 100 K, and relaxed it. r²SCAN at 500 eV (PAW, Γ point, dipole correction) then relaxed it for up to 12 steps, towards 0.12 eV/Å. Atoms tagged 0 stayed where the potentials put them, and those tagged 2 moved as one body. The undoped stacks' and crystalline oxides' values were calculated beforehand in the DFT code, with the same PAW files. A threshold shift is the vacuum step of a blank, which is the same stack with a layer of HfO₂, less this stack's.", "check_against_measurements": "This method missed its check: for six elements, differences between mean shifts were 0.32 V off, where 0.25 was allowed and predicting no change gives 0.44. That supports a large change's direction, and not its size. The other quantities are unchecked. Measured with Al alone, in other stacks: +40 mV for each 10¹⁴/cm² (Suarez-Segovia et al., IEEE Electron Device Letters), and +0.12 V for 0.56 nm of its oxide (Zheng et al., IEEE Transactions on Electron Devices, 2022). No measured shift was compared for Sn.", "limits": "There is no silicon channel, gate metal or fixed charge, and the layer was put at the interface by hand. The potentials have no explicit long-range electrostatics. PET-MAD's energies favour large dipoles more than r²SCAN's do, so it probably exaggerates differences between layers. The slab's free faces can set its gap. The melt's height is fixed by an assumed volume for each oxide, which the added thickness mostly repeats.", "note": "This is one small glass. Its step scatters from glass to glass by 0.6 to 1.2 V, depending on the layer, so only the mean of many is a prediction. A state's shares are as the DFT code divides it among the atoms, and another division would give other shares.", "zero_of_the_shifts": "The blank only adds HfO₂ to HfO₂, which should shift nothing, yet its vacuum step lies 0.26 ± 0.05 V from that of the stack with no layer, for an unknown cause. So the zero of these shifts is unsure by about that much, and those from the blank were mostly more negative than the measured ones.", "threshold_shift_of_all_cells_V": {"mean": 0.015, "standard_error": 0.067, "cells": 117, "mean_from_the_stack_with_no_layer": 0.282}, "r2SCAN": {"vacuum_step_hafnia_less_silica_eV": -1.251, "slab_gap_eV": 3.194, "highest_filled_state_shares": {"Si": 0.0, "O": 0.96, "Hf": 0.04, "Sn": 0.0, "Al": 0.0}, "lowest_empty_state_shares": {"Si": 0.01, "O": 0.6, "Hf": 0.04, "Sn": 0.33, "Al": 0.01}, "threshold_shift_V": -0.141, "largest_force_left_eV_per_angstrom": 0.063, "dopants": {"Al": {"effective_coordination_number": 4.29, "oxygen_bond_angstrom": 1.819, "share_of_its_oxygens_on_Si": 0.22, "share_of_its_oxygens_on_Hf": 0.44}, "Sn": {"effective_coordination_number": 4.76, "oxygen_bond_angstrom": 2.024, "share_of_its_oxygens_on_Si": 0.17, "share_of_its_oxygens_on_Hf": 0.57}}, "Si_O_Si_bridges": 44, "oxygens_on_one_Si": 8, "O_O_bonds": 0}, "structure_from_the_learned_potentials": {"cell_angstrom": [10.5, 10.5, 29.0], "elements": "Si O O O O O O O O O Si Si O Si O O O O O Si O O Si Si Si O O Si O O O O O Si Si Si Si O O O Si O Si O O Si O Si O O O O O O O Si Si O O Si O Si Si O O Si O O O O O Si Hf Hf O Hf Hf O O O Hf O Hf O O O O O O O O O O O Hf Hf O O O O O O O O O O O Hf O O O Hf O Hf Hf O Hf O O Hf O Hf Hf O O Hf O O Hf O O Hf Hf O Hf O O O Hf O Hf O O Hf O Sn O O O Sn Al Sn Sn O O O Sn O Sn O O O O Al O O O", "tags": "01001000000011111010000110011010001111010101011010101011001001100001111011121212221222222221112211222112122112121211121212221112211121211112122111111111111111111111111", "positions_angstrom": [[1.001, 0.464, 6.171], [0.742, 9.153, 9.839], [0.733, 9.462, 5.544], [10.414, 1.648, 5.829], [2.67, 7.78, 10.872], [9.079, 9.995, 8.508], [3.467, 5.588, 7.383], [7.79, 6.24, 5.183], [2.524, 7.428, 5.558], [0.857, 7.606, 7.496], [3.625, 1.691, 6.634], [9.263, 5.832, 5.765], [9.977, 2.758, 11.875], [3.854, 8.875, 11.022], [9.688, 7.104, 14.414], [2.47, 9.637, 16.051], [7.3, 6.546, 11.535], [1.061, 4.887, 7.732], [0.241, 7.774, 12.025], [0.24, 6.236, 8.125], [2.949, 3.075, 7.121], [9.174, 3.035, 7.862], [0.988, 7.881, 5.893], [7.918, 5.034, 11.48], [2.825, 4.026, 11.194], [4.939, 6.402, 5.234], [7.831, 2.153, 5.805], [0.295, 7.956, 13.644], [0.416, 6.544, 9.72], [4.55, 7.909, 7.315], [4.754, 1.393, 10.257], [6.599, 3.22, 7.862], [0.977, 0.293, 7.776], [2.572, 4.368, 7.995], [9.26, 1.676, 10.938], [0.075, 10.36, 9.031], [0.091, 4.099, 12.541], [7.425, 8.933, 10.333], [10.41, 6.859, 5.173], [5.279, 8.274, 11.813], [3.802, 6.824, 6.35], [8.061, 2.216, 9.987], [9.294, 2.764, 6.239], [7.932, 4.68, 9.859], [5.089, 1.95, 5.967], [6.492, 7.705, 10.802], [2.852, 4.18, 9.568], [7.906, 3.385, 8.839], [5.38, 3.618, 14.578], [3.947, 0.714, 7.868], [3.318, 10.219, 11.735], [9.305, 6.053, 7.39], [10.466, 1.104, 10.032], [6.349, 5.993, 7.345], [1.418, 4.612, 11.76], [3.927, 1.264, 11.663], [7.565, 9.588, 8.838], [6.233, 4.165, 5.408], [4.844, 9.26, 14.643], [6.339, 5.727, 5.738], [6.504, 0.295, 8.613], [4.939, 0.348, 9.063], [1.025, 7.78, 10.623], [2.498, 0.951, 5.723], [7.126, 8.416, 7.819], [6.422, 2.822, 6.275], [9.533, 4.225, 5.513], [9.362, 5.152, 12.21], [5.686, 7.017, 9.596], [4.087, 4.812, 11.828], [4.492, 9.373, 9.613], [5.906, 7.376, 8.05], [1.846, 3.014, 19.723], [8.67, 3.064, 19.578], [7.368, 6.335, 16.774], [8.746, 7.115, 23.398], [5.309, 2.927, 19.646], [1.742, 8.369, 21.814], [3.47, 9.233, 20.199], [1.745, 0.394, 22.009], [3.495, 9.781, 22.298], [5.244, 8.369, 21.816], [10.073, 3.115, 15.819], [10.498, 5.965, 23.822], [3.494, 3.158, 23.769], [8.745, 5.642, 22.012], [10.495, 8.405, 23.771], [5.243, 3.118, 21.813], [6.991, 3.157, 23.768], [6.994, 8.407, 23.774], [3.496, 0.718, 23.822], [8.959, 9.92, 18.015], [1.782, 4.186, 18.075], [4.846, 9.294, 17.882], [3.495, 4.53, 22.298], [10.495, 9.78, 22.3], [3.511, 1.771, 19.15], [0.091, 1.868, 19.777], [10.495, 3.156, 23.767], [6.994, 0.718, 23.827], [1.745, 3.12, 21.813], [7.207, 7.374, 19.43], [0.176, 4.39, 20.138], [3.496, 5.967, 23.825], [8.666, 4.857, 18.664], [8.744, 8.369, 21.816], [5.247, 0.393, 22.008], [8.674, 8.753, 19.591], [9.844, 1.34, 14.728], [5.244, 5.644, 22.009], [10.083, 5.104, 16.491], [6.994, 9.78, 22.302], [3.481, 4.239, 20.162], [1.746, 7.114, 23.396], [6.765, 5.672, 18.529], [4.476, 1.382, 16.478], [3.488, 5.481, 18.182], [8.744, 0.393, 22.013], [2.005, 6.677, 18.941], [5.245, 1.865, 23.396], [10.129, 7.399, 19.019], [8.745, 1.865, 23.398], [5.244, 7.115, 23.398], [6.993, 5.968, 23.822], [7.005, 1.992, 19.344], [10.413, 0.688, 18.186], [9.31, 2.424, 17.653], [10.495, 0.717, 23.823], [1.746, 1.866, 23.396], [6.911, 9.713, 20.221], [10.466, 9.646, 20.228], [1.6, 8.483, 19.709], [6.993, 4.53, 22.298], [6.974, 1.32, 14.441], [10.496, 4.53, 22.297], [5.081, 1.417, 12.771], [6.841, 4.35, 20.218], [0.38, 3.89, 14.102], [8.42, 5.86, 15.24], [1.748, 5.644, 22.006], [8.454, 0.083, 13.764], [3.491, 8.408, 23.768], [8.744, 3.119, 21.814], [0.115, 5.552, 18.428], [6.765, 6.358, 14.065], [4.73, 0.848, 14.624], [4.877, 6.627, 19.082], [2.778, 1.096, 14.018], [8.612, 0.568, 11.906], [1.224, 0.396, 14.922], [6.953, 3.048, 14.05], [5.172, 5.165, 13.432], [3.49, 0.204, 17.714], [1.788, 7.698, 14.111], [10.445, 9.552, 13.993], [7.377, 8.992, 13.728], [5.353, 8.506, 19.65], [2.83, 2.442, 11.57], [3.322, 7.968, 15.279], [3.45, 6.45, 16.497], [6.969, 4.074, 12.452], [1.011, 1.527, 16.613], [1.689, 10.089, 18.428], [5.927, 8.03, 13.797], [4.404, 6.95, 13.873], [8.264, 3.804, 14.989], [5.227, 4.246, 18.105]]}, "structure_after_r2SCAN": {"cell_angstrom": [10.5, 10.5, 29.0], "elements": "Si O O O O O O O O O Si Si O Si O O O O O Si O O Si Si Si O O Si O O O O O Si Si Si Si O O O Si O Si O O Si O Si O O O O O O O Si Si O O Si O Si Si O O Si O O O O O Si Hf Hf O Hf Hf O O O Hf O Hf O O O O O O O O O O O Hf Hf O O O O O O O O O O O Hf O O O Hf O Hf Hf O Hf O O Hf O Hf Hf O O Hf O O Hf O O Hf Hf O Hf O O O Hf O Hf O O Hf O Sn O O O Sn Al Sn Sn O O O Sn O Sn O O O O Al O O O", "tags": "01001000000011111010000110011010001111010101011010101011001001100001111011121212221222222221112211222112122112121211121212221112211121211112122111111111111111111111111", "positions_angstrom": [[1.001, 0.464, 6.171], [0.756, 9.167, 9.808], [0.733, 9.462, 5.544], [10.414, 1.648, 5.829], [2.614, 7.791, 10.894], [9.079, 9.995, 8.508], [3.467, 5.588, 7.383], [7.79, 6.24, 5.183], [2.524, 7.428, 5.558], [0.857, 7.606, 7.496], [3.625, 1.691, 6.634], [9.263, 5.832, 5.765], [9.928, 2.724, 11.936], [3.79, 8.899, 11.004], [9.396, 7.297, 14.312], [2.151, 9.877, 16.013], [7.292, 6.578, 11.505], [1.061, 4.887, 7.732], [0.135, 7.879, 11.998], [0.24, 6.236, 8.125], [2.949, 3.075, 7.121], [9.174, 3.035, 7.862], [0.988, 7.881, 5.893], [7.831, 5.042, 11.455], [2.723, 4.039, 11.176], [4.939, 6.402, 5.234], [7.831, 2.153, 5.805], [0.074, 8.122, 13.612], [0.382, 6.563, 9.722], [4.55, 7.909, 7.315], [4.748, 1.396, 10.252], [6.599, 3.22, 7.862], [0.977, 0.293, 7.776], [2.572, 4.368, 7.995], [9.205, 1.666, 10.972], [0.067, 10.377, 9.035], [-0.006, 4.108, 12.549], [7.383, 8.956, 10.337], [10.41, 6.859, 5.173], [5.208, 8.29, 11.807], [3.802, 6.824, 6.35], [8.047, 2.226, 9.989], [9.294, 2.764, 6.239], [7.902, 4.69, 9.835], [5.089, 1.95, 5.967], [6.455, 7.726, 10.81], [2.825, 4.204, 9.564], [7.906, 3.385, 8.839], [5.178, 3.728, 14.526], [3.947, 0.714, 7.868], [3.258, 10.248, 11.714], [9.305, 6.053, 7.39], [10.421, 1.085, 10.077], [6.349, 5.993, 7.345], [1.315, 4.597, 11.746], [3.852, 1.294, 11.61], [7.565, 9.588, 8.838], [6.233, 4.165, 5.408], [4.59, 9.458, 14.607], [6.339, 5.727, 5.738], [6.504, 0.295, 8.613], [4.938, 0.347, 9.06], [0.97, 7.808, 10.627], [2.498, 0.951, 5.723], [7.126, 8.416, 7.819], [6.422, 2.822, 6.275], [9.533, 4.225, 5.513], [9.277, 5.144, 12.185], [5.66, 7.038, 9.597], [3.948, 4.866, 11.83], [4.455, 9.382, 9.607], [5.906, 7.376, 8.05], [1.407, 3.302, 19.659], [8.252, 3.37, 19.514], [6.978, 6.544, 16.641], [8.279, 7.45, 23.324], [4.887, 3.243, 19.583], [1.276, 8.704, 21.739], [3.014, 9.547, 20.12], [1.279, 0.73, 21.934], [3.028, 10.116, 22.223], [4.778, 8.704, 21.741], [9.824, 3.358, 15.825], [10.031, 6.3, 23.747], [3.028, 3.493, 23.694], [8.278, 5.978, 21.938], [10.028, 8.74, 23.696], [4.777, 3.454, 21.738], [6.524, 3.492, 23.694], [6.528, 8.742, 23.699], [3.03, 1.053, 23.748], [8.545, 10.197, 17.91], [1.33, 4.473, 18.013], [4.407, 9.55, 17.811], [3.028, 4.865, 22.223], [10.028, 10.115, 22.226], [3.07, 2.066, 19.085], [-0.337, 2.168, 19.733], [10.029, 3.492, 23.692], [6.527, 1.053, 23.752], [1.279, 3.455, 21.738], [6.767, 7.703, 19.247], [-0.278, 4.701, 20.072], [3.029, 6.302, 23.75], [8.235, 5.15, 18.585], [8.277, 8.704, 21.741], [4.78, 0.729, 21.934], [8.216, 9.072, 19.505], [9.568, 1.499, 14.787], [4.777, 5.979, 21.934], [9.726, 5.367, 16.438], [6.528, 10.115, 22.228], [3.024, 4.545, 20.093], [1.28, 7.45, 23.321], [6.338, 5.964, 18.418], [4.168, 1.612, 16.471], [3.058, 5.768, 18.173], [8.277, 0.728, 21.938], [1.552, 6.98, 18.865], [4.779, 2.2, 23.321], [9.689, 7.7, 19.018], [8.278, 2.2, 23.323], [4.778, 7.45, 23.324], [6.527, 6.303, 23.748], [6.583, 2.306, 19.313], [10.003, 0.95, 18.155], [8.943, 2.697, 17.604], [10.029, 1.053, 23.748], [1.279, 2.202, 23.321], [6.447, 10.013, 20.142], [10.007, 9.997, 20.133], [1.131, 8.776, 19.649], [6.527, 4.866, 22.223], [6.779, 1.481, 14.456], [10.029, 4.866, 22.222], [4.923, 1.509, 12.777], [6.389, 4.681, 20.135], [0.268, 3.96, 14.123], [8.134, 6.065, 15.172], [1.281, 5.98, 21.931], [8.227, 0.195, 13.8], [3.024, 8.743, 23.693], [8.277, 3.454, 21.739], [-0.313, 5.86, 18.386], [6.495, 6.483, 13.936], [4.504, 1.059, 14.636], [4.442, 6.902, 19.085], [2.548, 1.274, 14.002], [8.481, 0.596, 11.928], [0.958, 0.654, 14.902], [6.77, 3.188, 13.981], [4.896, 5.324, 13.47], [3.07, 0.483, 17.668], [1.516, 7.789, 14.18], [10.245, 9.728, 13.949], [7.137, 9.118, 13.806], [4.898, 8.796, 19.584], [2.738, 2.446, 11.482], [3.064, 8.224, 15.266], [3.141, 6.735, 16.502], [6.857, 4.103, 12.388], [0.737, 1.787, 16.637], [1.258, 10.336, 18.346], [5.67, 8.191, 13.771], [4.146, 7.122, 13.907], [8.055, 4.006, 14.91], [4.791, 4.543, 18.034]]}, "run_times": ["melt and quench of 2 cells with the learned potential PET-MAD, 64 runs (167 atoms): 3,048 to 6,376 s each on 4 vCPUs (AMD EPYC, Intel Xeon).", "r²SCAN relaxation, 128 runs (167 atoms): 121 to 1,069 s each on 16 vCPUs (AMD EPYC, Intel Xeon).", "HSE06 single point, 2 runs (167 atoms): 649 to 962 s each on 16 vCPUs (Intel Xeon)."]}